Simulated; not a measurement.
{"formula": "NaAlH4", "space_group": "I4_1/a", "property": "infrared spectrum", "method": {"name": "r²SCAN, from the harmonic vibrations at Γ and the Born charges", "program": "dft", "known_error": "In our tests of r²SCAN on 200 measured infrared and Raman lines of 41 crystals, half of the frequencies were within 1.6% and nine in ten within 7%, soft ones worst, but no intensity was compared with a measurement."}, "notes": ["By symmetry, the optical modes are 3Ag + 5Bg + 5Eg, seen in Raman spectra alone; 4Au + 4Eu, seen in infrared spectra alone; and 3Bu, seen in neither.", "Only a few kinds of bond are examined in naming a mode's motion, so it may also stretch others.", "The lines are at their harmonic, transverse frequencies. Stability away from Γ wasn't calculated. Intensities are areas, averaged over directions and for a mole of the formula as it's written. A relative one has the largest as 100, and is null where symmetry forbids the line. Brackets give the direction of the field that is absorbed. Only the main shares of the kinetic energy are given.", "The remaining notes are on the crystal's structure and ground state.", "The gap in r²SCAN is typically 20 to 30% too narrow, by our tests."], "caution": "Some of these results are doubtful; see the notes after them.", "structure": {"origin_choice": 2, "cell": {"a": 4.957, "c": 11.052}, "sites": [["Na", "4a", 0, 0.25, 0.125], ["Al", "4b", 0, 0.25, 0.625], ["H", "16f", 0.1403, 0.013, 0.7055]], "relaxed_in": "r²SCAN", "starting_structure": "a measured one from the Crystallography Open Database"}, "values": {"infrared_active_lines": 8, "strongest_line_cm-1": 1720, "its_intensity_km_per_mol": 1893, "total_intensity_km_per_mol": 7010, "highest_polar_longitudinal_frequency_cm-1": 1795, "lines": [{"frequency_cm-1": 127, "symmetry": "Eg", "relative_intensity": null, "raman_active": true, "kinetic_energy": "Na 90%"}, {"frequency_cm-1": 130, "symmetry": "Bg", "relative_intensity": null, "raman_active": true, "kinetic_energy": "Na 58%, Al 40%"}, {"frequency_cm-1": 153, "symmetry": "Au (∥ c)", "relative_intensity": 2, "raman_active": false, "kinetic_energy": "Na 57%, Al 40%"}, {"frequency_cm-1": 170, "symmetry": "Eu (⊥ c)", "relative_intensity": 14, "raman_active": false, "kinetic_energy": "Na 57%, Al 35%"}, {"frequency_cm-1": 198, "symmetry": "Bg", "relative_intensity": null, "raman_active": true, "kinetic_energy": "Al 53%, Na 42%", "motion": "shifts AlH₄ groups"}, {"frequency_cm-1": 200, "symmetry": "Eg", "relative_intensity": null, "raman_active": true, "kinetic_energy": "Al 82%", "motion": "shifts AlH₄ groups"}, {"frequency_cm-1": 386, "symmetry": "Eu (⊥ c)", "relative_intensity": 20, "raman_active": false, "kinetic_energy": "H 96%", "motion": "turns AlH₄ groups"}, {"frequency_cm-1": 485, "symmetry": "Ag", "relative_intensity": null, "raman_active": true, "kinetic_energy": "H 100%", "motion": "turns AlH₄ groups"}, {"frequency_cm-1": 542, "symmetry": "Bu", "relative_intensity": null, "raman_active": false, "kinetic_energy": "H 100%", "motion": "turns AlH₄ groups"}, {"frequency_cm-1": 587, "symmetry": "Au (∥ c)", "relative_intensity": 74, "raman_active": false, "kinetic_energy": "H 94%", "motion": "bends AlH₄ groups"}, {"frequency_cm-1": 589, "symmetry": "Eg", "relative_intensity": null, "raman_active": true, "kinetic_energy": "H 98%", "motion": "turns AlH₄ groups"}, {"frequency_cm-1": 731, "symmetry": "Eu (⊥ c)", "relative_intensity": 99, "raman_active": false, "kinetic_energy": "H 92%", "motion": "bends AlH₄ groups"}, {"frequency_cm-1": 778, "symmetry": "Ag", "relative_intensity": null, "raman_active": true, "kinetic_energy": "H 100%", "motion": "bends AlH₄ groups"}, {"frequency_cm-1": 827, "symmetry": "Bg", "relative_intensity": null, "raman_active": true, "kinetic_energy": "H 100%", "motion": "bends AlH₄ groups"}, {"frequency_cm-1": 855, "symmetry": "Eg", "relative_intensity": null, "raman_active": true, "kinetic_energy": "H 97%", "motion": "bends AlH₄ groups"}, {"frequency_cm-1": 877, "symmetry": "Bu", "relative_intensity": null, "raman_active": false, "kinetic_energy": "H 100%", "motion": "bends AlH₄ groups"}, {"frequency_cm-1": 885, "symmetry": "Bg", "relative_intensity": null, "raman_active": true, "kinetic_energy": "H 96%", "motion": "bends AlH₄ groups"}, {"frequency_cm-1": 909, "symmetry": "Au (∥ c)", "relative_intensity": 11, "raman_active": false, "kinetic_energy": "H 99%", "motion": "bends AlH₄ groups"}, {"frequency_cm-1": 1689, "symmetry": "Au (∥ c)", "relative_intensity": 51, "raman_active": false, "kinetic_energy": "H 97%", "motion": "stretches Al–H antisymmetrically"}, {"frequency_cm-1": 1720, "symmetry": "Eu (⊥ c)", "relative_intensity": 100, "raman_active": false, "kinetic_energy": "H 96%", "motion": "stretches Al–H antisymmetrically"}, {"frequency_cm-1": 1725, "symmetry": "Eg", "relative_intensity": null, "raman_active": true, "kinetic_energy": "H 97%", "motion": "stretches Al–H antisymmetrically"}, {"frequency_cm-1": 1752, "symmetry": "Bg", "relative_intensity": null, "raman_active": true, "kinetic_energy": "H 96%", "motion": "stretches Al–H antisymmetrically"}, {"frequency_cm-1": 1810, "symmetry": "Ag", "relative_intensity": null, "raman_active": true, "kinetic_energy": "H 100%", "motion": "stretches Al–H symmetrically"}, {"frequency_cm-1": 1814, "symmetry": "Bu", "relative_intensity": null, "raman_active": false, "kinetic_energy": "H 100%", "motion": "stretches Al–H symmetrically"}]}, "ground_state": {"method": "r²SCAN", "program": "dft", "energy_above_hull_meV_per_atom": 0, "magnetic_order": "none"}, "notes_on_the_results": {"notes": ["The second strongest line, at 731 cm⁻¹, is 99% as strong as the strongest, so a small error could make them change places.", "The Born charges, as means over directions and each element's atoms, are 1.14 for Na, 1.81 for Al and −0.74 for H.", "The remaining notes are on the crystal's structure and ground state.", "Its volume ends 5% smaller than in the measured structure from which it began, which is beyond the usual error.", "Only estimates put some other structures of this formula higher, so one may still be lower. They rest partly on a stored DFT result in the DFT code's r²SCAN, and partly on structures that a learned potential relaxed, and DFT didn't."]}, "run_times": {"this_property": ["r²SCAN DFPT Γ-point phonons, permittivity and Born charges with their ground state (12 atoms, 75 k-points, further k-points of its own for the field's response): 28 s on 16 vCPUs (Intel Xeon)."]}}